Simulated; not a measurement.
{"formula": "Ba2Sn3O8", "space_group": "C2/m", "property": "point defect", "of": {"defect": "Al on Sn's site", "site": ["Sn", "2a", 0, 0, 0]}, "method": {"name": "HSE06 supercell at one k-point, with the atoms held where r²SCAN left them after a search in PBEsol, and corrected for its size", "program": "VASP 6.6.1, with our DFT code for the band gap and the permittivities, and pydefect 0.10.1 for the correction", "known_error": "Only two deep acceptors' levels were checked, which were 0.06 and 0.13 eV deeper than measured; it binds localised holes less deeply than our study in r²SCAN, by up to 2 eV in the widest gaps."}, "notes": ["VASP then ran HSE06 on four of the defect's structures and on the perfect cell, with the atoms held. Those are the states that were stable in r²SCAN or might become so, and the hybrid hasn't tested any other charge. The valence-band top is the perfect cell's highest level, moved by r²SCAN's step from its k-point to the true top, and the gap of 3.9 eV is HSE06's by our DFT code. These values leave out spin–orbit coupling, which hardly changes the ground state's gap.", "This Al has no valence electron left to give once the defect's charge is −1, so at +1 the further holes are on the host's atoms. Only the nearest neighbours are listed, so longer bonds may be left out.", "The remaining notes are on the crystal's structure and ground state.", "The gap in r²SCAN is typically 20 to 30% too narrow, by our tests."], "caution": "Some of these results are doubtful; see the notes after them.", "values": {"host_band_gap_eV": 3.87, "stable_charges": [1, 0, -1], "transition_levels": [{"charges": "+1/0", "above_valence_band_eV": 1.27, "below_conduction_band_eV": 2.6}, {"charges": "0/-1", "above_valence_band_eV": 1.43, "below_conduction_band_eV": 2.44}]}, "structure": {"cell": {"a": 12.628, "b": 6.49, "c": 5.475, "beta": 110.01}, "sites": [["Ba", "4i", 0.2822, 0, 0.832], ["Sn", "2a", 0, 0, 0], ["Sn", "4h", 0, 0.2594, 0.5], ["O", "4i", 0.0914, 0, 0.4031], ["O", "4i", 0.3966, 0, 0.5215], ["O", "8j", 0.0929, 0.2169, 0.8853]], "relaxed_in": "r²SCAN", "starting_structure": "a calculated one, made by putting other elements into a structure from the Materials Project or the Crystallography Open Database and relaxing it with the learned potential PET-OMat"}, "ground_state": {"method": "r²SCAN", "program": "our DFT code", "energy_above_hull_meV_per_atom": 46, "magnetic_order": "none"}, "notes_on_the_results": {"notes": ["Charges from +1 to −1 were calculated, in a supercell of 65 atoms whose images lie 10.2 Å apart. There, at one mean-value k-point, away from Γ, VASP relaxed ten defect structures with PBEsol, and then, with r²SCAN, the best at each charge that the defect held. A relaxation stops, often at its first step in the second functional, once it is predicted to gain under 4 meV more in the first or 8 meV in the second, and that gain is counted. One that runs out of steps may have up to 50 meV left. The size correction (after Kumagai and Oba) uses a static permittivity of 9.3 to 10.4 by axis. Of two sites it is on the one that is lowest at a charge of −1, by 0.12 eV in PBEsol. Its other charges were started only there, and on another site its levels may differ.", "As the Fermi level rises through the gap, the defect's charge goes from +1 to 0, then −1. (+1/0) lies 1.27 eV above the valence-band top and 2.60 eV below the conduction-band bottom. (0/−1) lies 1.43 eV above the valence-band top and 2.44 eV below the conduction-band bottom.", "Counting from the valence-band top, the study from r²SCAN's energies, in the same gap, has (+1/0) unsettled at 0.75 eV; (0/−1) at 1.80 eV. That study's energy at a charge of 0 isn't plain r²SCAN's, whose self-interaction tends to spread a carrier. The trapped hole's energy is taken from its orbital, as calculated in the same structure without that carrier.", "At a charge of −1, it has 6 O at 1.93 to 2.02 Å, where Sn had 6 O at 2.06 to 2.11 Å. At a charge of 0, with one unpaired electron and 91% of the atoms' spin on two O, it has 6 O at 1.86 to 2.05 Å, where Sn had 6 O at 2.06 to 2.11 Å. At a charge of +1, it has 6 O at 1.79 to 2.01 Å, where Sn had 6 O at 2.06 to 2.11 Å, and lies 0.3 Å off the site, and two O have formed a bond of 1.52 Å.", "With self-interaction taken out, the study in r²SCAN traps a hole 1.80 eV from the valence-band top, at a charge of 0. Methods can differ by half an eV or more on such a carrier, even on one structure.", "The charge 0 is stable by only 0.08 eV, which is within this method's error, so it may not be stable at all. In the study in r²SCAN, the last hole at a charge of +1 is bound hardly more deeply, if at all, than one that traps itself in the perfect crystal, which gains 0.63 eV with its self-interaction avoided. So it may belong or pass to the host, and that charge may not be stable. HSE06 often makes so wide a gap too narrow, by a few tenths of an eV or, in the widest, by over 2 eV, so levels may lie further from one edge or both than is given, and one just inside the true gap may be missed."]}, "run_times": {"this_property": ["Our DFT code, r²SCAN single point (13 atoms, 48 k-points): 6 s on 4 vCPUs (AMD EPYC 9R45).", "Our DFT code, HSE06 single point with band energies (13 atoms, 48 k-points, bands at 3 k-points): 82 s on 16 vCPUs (AMD EPYC).", "Our DFT code, r²SCAN single point with band energies (13 atoms, 100 k-points, bands at 4 k-points): 16 s on 4 vCPUs (AMD EPYC).", "Our DFT code, r²SCAN DFPT Γ-point phonons, permittivity and Born charges with their ground state (13 atoms, 48 k-points, further k-points of its own for the field's response): 29 s on 16 vCPUs (AMD EPYC).", "pydefect, finite-size charge corrections, 17 runs: 2 to 3 s each on 4 vCPUs (AMD EPYC), summing to 38 s.", "Its runs, timed or not, include those on the perfect crystal, and the semilocal search for the defect's structures."]}}